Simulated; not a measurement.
{"material": "amorphous Si₆₅Ca₂₄Al₁₁ oxynitride with 37% N", "nominal_atomic_percent": {"Al": 4.51, "Ca": 9.84, "N": 21.83, "O": 37.17, "Si": 26.65}, "how_its_cells_were_made": "The learned potential PET-MAD-S 1.6 cooled 6 melts of about 100 atoms (starting temperature 3800 to 4300 K) at 84 to 94 K/ps, with its pressure corrected to DFT's, to 45% of their starting temperature, and then to 300 K in a few ps. VASP, in r²SCAN+rVV10 without spin, then relaxed each glass's atoms and volume at 0 K. Springs kept the hot anions from pairing. So fast a quench leaves more disorder than a real glass has, and the composition may really crystallise or unmix.", "cell": "Number 2 of 6. One cell's values scatter about the glass's.", "atoms_in_the_cell": {"Al": 5, "Ca": 9, "N": 21, "O": 37, "Si": 26}, "structure": {"method": "A learned potential's quench, last relaxed in r²SCAN+rVV10 by our DFT code.", "cubic_cell_side_angstrom": 10.647, "positions_angstrom": {"Al": [[8.85, 7.81, 0.01], [1.46, 6.62, 6.13], [0.23, 2.74, 10.26], [2.06, 7.64, 9.8], [3.62, 6.1, 1.58]], "Ca": [[2.77, 2.15, 4.7], [1.73, 0.92, 7.49], [8.5, 1.42, 6.64], [7.87, 6.53, 3.56], [4.29, 6.24, 7.16], [9.27, 4.51, 1.6], [6.97, 9.62, 5.16], [6.26, 9.2, 1.32], [4.78, 3.06, 1.79]], "N": [[7.09, 3.9, 4.76], [5.05, 5.98, 4.64], [0.82, 4.15, 0.81], [8.89, 2.23, 1.5], [3.99, 7.65, 2.57], [9.22, 9.6, 9.87], [8.41, 7.69, 8.38], [8.02, 6.15, 6.05], [9.07, 1.69, 4.31], [9.0, 3.18, 9.74], [0.73, 0.94, 0.19], [9.89, 4.16, 5.3], [2.01, 7.05, 1.01], [5.15, 10.05, 9.86], [0.83, 3.47, 3.51], [10.5, 7.43, 6.47], [7.05, 5.37, 9.29], [2.7, 2.1, 1.83], [1.6, 5.88, 9.43], [8.95, 9.74, 6.68], [3.04, 10.45, 5.01]], "O": [[4.89, 5.41, 0.56], [1.58, 8.58, 3.48], [3.06, 4.61, 2.32], [2.15, 5.23, 7.02], [0.63, 9.87, 5.51], [9.93, 5.83, 3.16], [7.24, 10.57, 8.2], [6.68, 1.73, 2.94], [8.21, 10.41, 2.58], [4.9, 8.53, 5.29], [6.56, 3.42, 0.35], [9.58, 5.39, 8.16], [8.47, 8.06, 1.76], [5.52, 2.0, 8.52], [0.69, 1.9, 5.81], [9.99, 6.44, 0.23], [2.72, 7.85, 6.32], [6.5, 1.17, 5.54], [8.02, 3.61, 7.24], [9.38, 8.73, 4.14], [3.42, 2.13, 6.88], [3.63, 7.79, 9.19], [6.99, 7.7, 10.46], [1.13, 0.51, 3.15], [7.06, 1.06, 10.49], [1.17, 9.13, 9.72], [3.66, 4.03, 8.72], [6.41, 8.2, 3.44], [4.9, 3.07, 4.26], [7.31, 5.53, 1.57], [5.77, 7.81, 8.1], [2.63, 9.87, 1.47], [10.54, 9.44, 1.52], [4.04, 9.76, 7.44], [1.17, 3.15, 8.77], [1.49, 5.91, 4.57], [5.15, 4.12, 6.67]], "Si": [[1.8, 0.7, 1.59], [1.63, 10.03, 4.24], [2.04, 4.54, 8.5], [9.29, 9.18, 2.54], [0.85, 5.81, 0.29], [4.46, 2.98, 7.71], [2.48, 8.35, 2.14], [6.45, 2.32, 4.45], [7.9, 2.41, 0.19], [6.45, 5.08, 0.29], [8.38, 1.4, 2.83], [8.42, 4.37, 8.66], [8.53, 9.45, 8.3], [10.03, 8.88, 5.72], [10.43, 2.62, 4.68], [6.12, 0.61, 9.24], [5.01, 7.51, 3.95], [9.16, 6.67, 7.18], [1.82, 3.54, 2.09], [0.06, 10.01, 10.57], [3.57, 9.2, 5.97], [8.31, 4.52, 5.82], [4.64, 8.95, 8.75], [5.49, 4.48, 5.07], [0.24, 5.02, 4.15], [6.96, 7.07, 8.97]]}}, "density": {"method": "The volume that VASP's r²SCAN+rVV10 gave after the learned potential's quench.", "known_error": "It was 4% from the measured density (root mean square) in 45 oxide glasses and dense films.", "g_per_cm3": 2.91}, "thermal_conductivity": {"method": "Calculated by the harmonic theory of Allen and Feldman, in r²SCAN+rVV10 without spin, by our plane-wave PAW DFT code. That relaxed the cell's atoms again at its volume, to 0.003 eV/Å, and found its force constants by perturbation theory, at 500 eV and Γ. They were interpolated to 4×4×4 wavevectors, with the long-ranged forces of the Born charges. A mode's diffusivity sums its couplings to the others by the heat flux, and we gave that sum's delta function a Gaussian's standard deviation of 1.5 meV, which is four spacings of the lower half of the modes. The modes have Bose–Einstein statistics, and the structure is frozen at every temperature. Anharmonicity, the long free paths of sound waves, any electrons' heat and a film's interfaces are left out.", "known_error": "It usually reads low, and it failed its check on films. For about 55 bulk oxide glasses at room temperature, it gave a median 0.8 of the measured value, and 0.65 to 1.1 for eight in ten. About a quarter of those were measured as diffusivities, which we multiplied by our own heat capacities. For 19 oxide and nitride films the median was 0.8 too, but that range was 0.5 to 1.6, and it predicted the changes between one laboratory's films no better than assuming none. In–Zn and In–Ga–Zn oxides read 0.45 to 0.75, and no oxide of Hf or Zr could be checked. Other temperatures are nearly unchecked, and the cold values can be much lower still, as Si₃N₄'s was at 100 K.", "at_300_k_w_per_m_k": 1.07, "along_x_y_and_z_at_300_k_w_per_m_k": [1.04, 1.19, 0.974], "by_temperature_w_per_m_k": {"100 K": 0.47, "150 K": 0.698, "200 K": 0.862, "250 K": 0.979, "300 K": 1.07, "400 K": 1.18, "500 K": 1.25, "600 K": 1.3}}, "dielectric_response": {"method": "Perturbation theory in r²SCAN+rVV10 by our DFT code, on a shifted 2×2×2 mesh, with the ions' part from the harmonic modes at Γ. One soft mode can dominate that part in a cell.", "known_error": "These weren't themselves checked against measurements. In 356 oxide cells both constants were a median 2% above those of a method in VASP, whose static constant erred by about 25% against measured oxides. That one was 1.6 to 1.8 times too high for five of nine films with much La or Zr, and only 0.4 to 0.6 of the four highest measured constants, those of Nb₂O₅, SrTa₂O₆, LaLuO₃ and a bismuth borate.", "electronic_dielectric_constant": 3.14, "static_dielectric_constant": 10.8, "mean_born_charges_e": {"Al": 2.76, "Ca": 2.42, "N": -2.23, "O": -1.91, "Si": 3.15}}, "run_times": ["r²SCAN+rVV10 relaxation, perturbation theory with a field and Allen–Feldman sums in our DFT code (98 atoms): 418 s on 16 vCPUs (AMD EPYC)."]}